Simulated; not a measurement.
{"material": "amorphous Si₀.₉Nb₀.₁O₂.₀₅ on Si", "family": "amorphous insulators on silicon, germanium and other cubic channels", "design": {"channel": "Si", "host": "Si", "guest": "Nb", "share": 0.1, "nitrogen": 0}, "what": "one periodic stack of amorphous Si₀.₉Nb₀.₁O₂.₀₅ and Si(001), with two interfaces", "formula": "Nb4O100Si125", "method": "A stack is periodic, with two abrupt interfaces on Si(001), and has no native oxide, interlayer, hydrogen or fixed charge. The insulator has just enough extra anions to take the electrons of the faces' cut bonds. The insulator was melted and quenched between the faces by the learned potential PET-MAD, with every mass set to 25 u, under restraints that keep the channel whole, its back bonds free of anions, the anions apart and the film unpolarised. Then r²SCAN relaxed it for up to about eight steps at one k-point, with the channel's inner planes held, and lined up the two sides by the potentials at their atoms. The insulator's edges are medians over 6 cells of the glass alone, which PET-MAD quenched and r²SCAN relaxed. They are from PBE0 with 1/ε∞ of exact exchange, in one snapshot of PET-MAD's zero-point and 300 K vibrations. The channel's edges are HSE06's at r²SCAN's lattice, with the valence edge raised as spin–orbit coupling raises r²SCAN's. The code is our DFT code, but for the channel's lattice and spin–orbit shift and the glass's ε∞, which are VASP's.", "check_against_measurements": {"summary": "This method failed its check, against internal photoemission from one group on 12 channels and photoemission from seven groups on silicon. Between channels, a change in the insulator's conduction edge over the channel's valence edge was 0.68 eV off (root mean square), where 0.5 was allowed and predicting no change gives 0.70. A change of insulator was 0.69 eV off for electrons, against 0.64, and 0.87 for holes, against 0.92. Without silica, both were about twice as far off as predicting no change. Against internal photoemission, the conduction edges of insulators other than silica lay 0.5 eV too low on silicon, on average, and 0.5 eV too high on germanium. Barriers for holes were 0.7 eV too high on average, and Al₂O₃'s and HfO₂'s on silicon 0.9 to 2.3 eV too high. Nine of the alloy channels weren't compared, SiGe among them. The channel's gap, which the barrier for electrons subtracts, is unchecked, as are the density, the permittivity and the bonds.", "properties": {}}, "caveats": ["The potential feels no long-range field, and it sets where the ions near the interface end up, and so the interface's dipole. Melting eight pairs again in r²SCAN moved their mean barriers by up to 0.7 eV, and the standard errors leave that out.", "A stack has a gap if r²SCAN gives it over 0.3 eV at its one k-point. The others are averaged in, and the mean is unsound if they are the majority.", "By our own rule, a cell is partly crystallised if its cations' strongest Bragg peak is over half a perfect crystal's. Glassy ones have 0.15 to 0.4 of it, and some lie between.", "The hybrid's gaps of these glasses can miss those of real films by about 2 eV either way. Silica's is 9.9 eV against a measured 8.9 (Afanas'ev and Stesmans, 2000)."], "against_photoemission": "This very pair wasn't compared. In the check's SiO₂ on Si, the insulator's conduction edge over the channel's valence edge is 0.11 eV below the median of 3 series of measurements (whose values span 0.2 eV), and the barrier for holes is 1.13 eV above the median of 5 series of measurements (whose values span 0.5 eV). This design may miss by another amount.", "this_stack": {"electron_barrier_ev": 2.048, "hole_barrier_ev": 5.441, "r2scan_gap_at_one_k_point_ev": 0.388}, "mean_of_all_stacks": {"electron_barrier_ev": 2.1, "hole_barrier_ev": 5.392, "percent_with_a_gap": 60.0}, "partly_crystallised": false, "strongest_bragg_peak_of_the_cations": 0.18, "mean_atom_of_the_channel_faces": {"bonds_to_insulator_anions": 2.0, "bonds_to_insulator_cations": 0.0, "bonds_along_the_face": 0.0, "share_with_under_four_bonds": 0.062}, "largest_force_left_ev_angstrom": 0.159, "quench_ps": 13.8, "structure_from_learned_potential": {"lattice_angstrom": [[10.88, 0.0, 0.0], [0.0, 10.88, 0.0], [0.0, 0.0, 33.432]], "sites_fractional": [["Si", 0.9726, 0.9684, 0.4066], ["Si", 0.2844, 0.2636, 0.4066], ["Si", 0.0323, 0.525, 0.4034], ["Si", 0.2264, 0.7363, 0.4006], ["Si", 0.526, 0.0101, 0.4038], ["Si", 0.7193, 0.2268, 0.4134], ["Si", 0.4703, 0.4881, 0.4085], ["Si", 0.7659, 0.7598, 0.4109], ["Si", 0.1322, 0.3692, 0.3674], ["Si", 0.3828, 0.1219, 0.3649], ["Si", 0.1162, 0.8764, 0.363], ["Si", 0.3712, 0.6227, 0.3641], ["Si", 0.6215, 0.3764, 0.371], ["Si", 0.8703, 0.1265, 0.3709], ["Si", 0.6321, 0.8666, 0.3658], ["Si", 0.8738, 0.6223, 0.3677], ["Si", 0.9982, 0.2478, 0.328], ["Si", 0.2495, 0.0013, 0.3256], ["Si", 0.9941, 0.7467, 0.3244], ["Si", 0.248, 0.4967, 0.3244], ["Si", 0.5043, 0.2527, 0.3258], ["Si", 0.752, 0.0009, 0.3263], ["Si", 0.5001, 0.7488, 0.3256], ["Si", 0.7479, 0.4967, 0.3277], ["Si", 0.125, 0.125, 0.2847], ["Si", 0.375, 0.375, 0.2847], ["Si", 0.125, 0.625, 0.2847], ["Si", 0.375, 0.875, 0.2847], ["Si", 0.625, 0.125, 0.2847], ["Si", 0.875, 0.375, 0.2847], ["Si", 0.625, 0.625, 0.2847], ["Si", 0.875, 0.875, 0.2847], ["Si", 0.0, 0.0, 0.2441], ["Si", 0.25, 0.25, 0.2441], ["Si", 0.0, 0.5, 0.2441], ["Si", 0.25, 0.75, 0.2441], ["Si", 0.5, 0.0, 0.2441], ["Si", 0.75, 0.25, 0.2441], ["Si", 0.5, 0.5, 0.2441], ["Si", 0.75, 0.75, 0.2441], ["Si", 0.125, 0.375, 0.2034], ["Si", 0.375, 0.125, 0.2034], ["Si", 0.125, 0.875, 0.2034], ["Si", 0.375, 0.625, 0.2034], ["Si", 0.625, 0.375, 0.2034], ["Si", 0.875, 0.125, 0.2034], ["Si", 0.625, 0.875, 0.2034], ["Si", 0.875, 0.625, 0.2034], ["Si", 0.0, 0.25, 0.1627], ["Si", 0.25, 0.0, 0.1627], ["Si", 0.0, 0.75, 0.1627], ["Si", 0.25, 0.5, 0.1627], ["Si", 0.5, 0.25, 0.1627], ["Si", 0.75, 0.0, 0.1627], ["Si", 0.5, 0.75, 0.1627], ["Si", 0.75, 0.5, 0.1627], ["Si", 0.125, 0.125, 0.122], ["Si", 0.375, 0.375, 0.122], ["Si", 0.125, 0.625, 0.122], ["Si", 0.375, 0.875, 0.122], ["Si", 0.625, 0.125, 0.122], ["Si", 0.875, 0.375, 0.122], ["Si", 0.625, 0.625, 0.122], ["Si", 0.875, 0.875, 0.122], ["Si", 0.9982, 0.9983, 0.0811], ["Si", 0.2524, 0.2515, 0.082], ["Si", 0.0015, 0.4981, 0.0835], ["Si", 0.2516, 0.7478, 0.0804], ["Si", 0.5074, 0.0026, 0.0786], ["Si", 0.749, 0.2506, 0.0841], ["Si", 0.4969, 0.5044, 0.0809], ["Si", 0.7486, 0.7564, 0.0792], ["Si", 0.1343, 0.3827, 0.0429], ["Si", 0.3817, 0.1399, 0.0403], ["Si", 0.1215, 0.8732, 0.0408], ["Si", 0.3797, 0.6262, 0.0365], ["Si", 0.6284, 0.378, 0.0451], ["Si", 0.8778, 0.1346, 0.0436], ["Si", 0.6464, 0.893, 0.033], ["Si", 0.8756, 0.62, 0.044], ["Si", 0.9869, 0.2785, 0.0072], ["Si", 0.2656, 0.9935, 0.0069], ["Si", 0.0213, 0.7145, 0.0044], ["Si", 0.2321, 0.5134, 0.9968], ["Si", 0.5248, 0.2556, 0.9995], ["Si", 0.7511, 0.0728, 0.9902], ["Si", 0.4833, 0.7889, 0.0018], ["Si", 0.7708, 0.4759, 0.004], ["O", 0.0215, 0.8182, 0.9028], ["O", 0.2268, 0.3963, 0.742], ["Nb", 0.3473, 0.5201, 0.6213], ["O", 0.1406, 0.4081, 0.8917], ["O", 0.4436, 0.2918, 0.7419], ["O", 0.8108, 0.9684, 0.7063], ["O", 0.536, 0.7057, 0.6899], ["O", 0.5705, 0.3403, 0.6762], ["Si", 0.6193, 0.4829, 0.7812], ["O", 0.7628, 0.2921, 0.5422], ["O", 0.6475, 0.7542, 0.6218], ["Si", 0.3426, 0.7384, 0.8449], ["O", 0.8669, 0.2022, 0.6965], ["Si", 0.9957, 0.0284, 0.4967], ["O", 0.7274, 0.3537, 0.6159], ["Nb", 0.5819, 0.6687, 0.4922], ["Si", 0.4052, 0.8421, 0.9232], ["O", 0.4347, 0.7887, 0.8791], ["Si", 0.7949, 0.0635, 0.8115], ["O", 0.0606, 0.3433, 0.6892], ["O", 0.847, 0.1792, 0.8385], ["O", 0.6569, 0.3778, 0.7493], ["O", 0.3927, 0.4185, 0.8865], ["Si", 0.0159, 0.2026, 0.6948], ["O", 0.2883, 0.4138, 0.5784], ["O", 0.2017, 0.7502, 0.86], ["Si", 0.9932, 0.4438, 0.8902], ["Si", 0.2499, 0.1154, 0.4887], ["Si", 0.0459, 0.6677, 0.747], ["O", 0.7887, 0.8228, 0.7705], ["Si", 0.9739, 0.0952, 0.8466], ["O", 0.2167, 0.0476, 0.9644], ["Si", 0.6321, 0.4286, 0.643], ["Si", 0.961, 0.8647, 0.569], ["O", 0.0287, 0.0061, 0.4503], ["O", 0.5957, 0.5356, 0.519], ["O", 0.0334, 0.2161, 0.9653], ["O", 0.2838, 0.2159, 0.9126], ["O", 0.5169, 0.4843, 0.6178], ["Si", 0.3718, 0.869, 0.4689], ["Si", 0.922, 0.5916, 0.5635], ["O", 0.1969, 0.9495, 0.7611], ["O", 0.258, 0.4698, 0.6673], ["O", 0.4777, 0.9386, 0.4434], ["O", 0.1997, 0.9857, 0.8881], ["O", 0.9654, 0.5749, 0.9129], ["O", 0.2735, 0.169, 0.7727], ["O", 0.1493, 0.4228, 0.5095], ["O", 0.7713, 0.743, 0.693], ["Si", 0.0268, 0.1219, 0.6086], ["O", 0.6638, 0.9937, 0.8112], ["O", 0.5127, 0.5736, 0.4443], ["O", 0.8238, 0.1101, 0.7672], ["O", 0.0019, 0.7179, 0.5757], ["O", 0.8162, 0.8678, 0.5791], ["O", 0.9312, 0.7512, 0.9677], ["O", 0.9926, 0.9032, 0.5227], ["Si", 0.1647, 0.8406, 0.8962], ["O", 0.8247, 0.111, 0.9482], ["O", 0.8534, 0.6639, 0.846], ["O", 0.9527, 0.3197, 0.5021], ["O", 0.955, 0.4529, 0.8432], ["Si", 0.6629, 0.8511, 0.7953], ["Si", 0.8835, 0.5532, 0.8156], ["O", 0.7157, 0.7141, 0.4537], ["O", 0.4971, 0.3462, 0.9616], ["O", 0.8697, 0.8663, 0.4187], ["O", 0.0577, 0.1249, 0.6557], ["Si", 0.1513, 0.0876, 0.7715], ["O", 0.3534, 0.7586, 0.7335], ["O", 0.1269, 0.6182, 0.9878], ["O", 0.9321, 0.4477, 0.5816], ["O", 0.9552, 0.5686, 0.5166], ["O", 0.6217, 0.1466, 0.9865], ["Si", 0.2781, 0.0679, 0.9207], ["Si", 0.0104, 0.4523, 0.4928], ["O", 0.1585, 0.7173, 0.7736], ["O", 0.6656, 0.3219, 0.8989], ["O", 0.0223, 0.9784, 0.5948], ["Si", 0.158, 0.4476, 0.7028], ["O", 0.0682, 0.1378, 0.7347], ["O", 0.5384, 0.5917, 0.7597], ["O", 0.0041, 0.116, 0.8934], ["O", 0.56, 0.8305, 0.7613], ["O", 0.376, 0.3745, 0.4217], ["O", 0.1304, 0.6315, 0.4165], ["O", 0.6343, 0.5798, 0.8845], ["Si", 0.9237, 0.7189, 0.9203], ["O", 0.978, 0.7857, 0.7271], ["O", 0.3204, 0.6694, 0.6096], ["O", 0.7539, 0.2699, 0.4593], ["O", 0.091, 0.5764, 0.7117], ["O", 0.9079, 0.2053, 0.5976], ["O", 0.6997, 0.5057, 0.962], ["O", 0.7493, 0.5192, 0.7994], ["Si", 0.6636, 0.6899, 0.6652], ["O", 0.3048, 0.9808, 0.4933], ["O", 0.3732, 0.8908, 0.001], ["O", 0.5002, 0.7715, 0.9529], ["Si", 0.7819, 0.107, 0.7214], ["O", 0.6317, 0.7774, 0.5383], ["O", 0.3191, 0.3669, 0.8113], ["Si", 0.2644, 0.8187, 0.7676], ["O", 0.1368, 0.2009, 0.586], ["Si", 0.9368, 0.1941, 0.9285], ["O", 0.4253, 0.7609, 0.4954], ["O", 0.2684, 0.4368, 0.9559], ["Si", 0.3176, 0.3073, 0.7666], ["O", 0.6195, 0.1165, 0.4204], ["Nb", 0.205, 0.3055, 0.5475], ["Si", 0.8369, 0.8323, 0.7244], ["O", 0.8799, 0.3768, 0.9939], ["Si", 0.4053, 0.4554, 0.8373], ["O", 0.4109, 0.994, 0.9224], ["Si", 0.7221, 0.6905, 0.8684], ["O", 0.9009, 0.9704, 0.8314], ["O", 0.3698, 0.5975, 0.834], ["O", 0.6998, 0.5457, 0.6621], ["O", 0.9883, 0.4707, 0.4462], ["O", 0.32, 0.2125, 0.5193], ["Si", 0.8339, 0.3287, 0.584], ["O", 0.6397, 0.152, 0.7186], ["O", 0.2452, 0.1796, 0.4456], ["O", 0.2694, 0.8147, 0.4391], ["O", 0.9629, 0.5881, 0.7771], ["O", 0.7824, 0.7536, 0.9084], ["O", 0.8672, 0.1008, 0.5032], ["Si", 0.4972, 0.7189, 0.7365], ["Nb", 0.5934, 0.4414, 0.9206], ["O", 0.9158, 0.3325, 0.9108], ["O", 0.6458, 0.7679, 0.835], ["Si", 0.7118, 0.7593, 0.5777], ["O", 0.2607, 0.8037, 0.9325], ["O", 0.1126, 0.1186, 0.5095], ["O", 0.541, 0.4332, 0.8196], ["O", 0.3519, 0.8272, 0.8068], ["Si", 0.5771, 0.2875, 0.7212], ["Si", 0.2681, 0.366, 0.9129], ["O", 0.0869, 0.1099, 0.8153], ["O", 0.783, 0.6269, 0.5737], ["Si", 0.8254, 0.2444, 0.501]]}, "structure_after_r2scan": {"lattice_angstrom": [[10.88, 0.0, 0.0], [0.0, 10.88, 0.0], [0.0, 0.0, 33.432]], "sites_fractional": [["Si", 0.9695, 0.9653, 0.4052], ["Si", 0.283, 0.2631, 0.4057], ["Si", 0.0309, 0.5229, 0.4028], ["Si", 0.2232, 0.7338, 0.3999], ["Si", 0.5255, 0.0086, 0.4032], ["Si", 0.7187, 0.2234, 0.4116], ["Si", 0.468, 0.4855, 0.407], ["Si", 0.7636, 0.7587, 0.4097], ["Si", 0.1308, 0.368, 0.3671], ["Si", 0.3812, 0.1202, 0.365], ["Si", 0.1147, 0.8746, 0.3626], ["Si", 0.3697, 0.6224, 0.3638], ["Si", 0.6213, 0.375, 0.3708], ["Si", 0.8699, 0.125, 0.3702], ["Si", 0.6306, 0.866, 0.3652], ["Si", 0.8724, 0.6205, 0.3676], ["Si", 0.9977, 0.247, 0.3273], ["Si", 0.2484, 0.0, 0.3253], ["Si", 0.9926, 0.745, 0.3241], ["Si", 0.2472, 0.4962, 0.3241], ["Si", 0.5032, 0.2514, 0.3257], ["Si", 0.7511, 0.9996, 0.3257], ["Si", 0.4989, 0.748, 0.3251], ["Si", 0.7471, 0.4956, 0.3272], ["Si", 0.125, 0.125, 0.2847], ["Si", 0.375, 0.375, 0.2847], ["Si", 0.125, 0.625, 0.2847], ["Si", 0.375, 0.875, 0.2847], ["Si", 0.625, 0.125, 0.2847], ["Si", 0.875, 0.375, 0.2847], ["Si", 0.625, 0.625, 0.2847], ["Si", 0.875, 0.875, 0.2847], ["Si", 0.0, 0.0, 0.2441], ["Si", 0.25, 0.25, 0.2441], ["Si", 0.0, 0.5, 0.2441], ["Si", 0.25, 0.75, 0.2441], ["Si", 0.5, 0.0, 0.2441], ["Si", 0.75, 0.25, 0.2441], ["Si", 0.5, 0.5, 0.2441], ["Si", 0.75, 0.75, 0.2441], ["Si", 0.125, 0.375, 0.2034], ["Si", 0.375, 0.125, 0.2034], ["Si", 0.125, 0.875, 0.2034], ["Si", 0.375, 0.625, 0.2034], ["Si", 0.625, 0.375, 0.2034], ["Si", 0.875, 0.125, 0.2034], ["Si", 0.625, 0.875, 0.2034], ["Si", 0.875, 0.625, 0.2034], ["Si", 0.0, 0.25, 0.1627], ["Si", 0.25, 0.0, 0.1627], ["Si", 0.0, 0.75, 0.1627], ["Si", 0.25, 0.5, 0.1627], ["Si", 0.5, 0.25, 0.1627], ["Si", 0.75, 0.0, 0.1627], ["Si", 0.5, 0.75, 0.1627], ["Si", 0.75, 0.5, 0.1627], ["Si", 0.125, 0.125, 0.122], ["Si", 0.375, 0.375, 0.122], ["Si", 0.125, 0.625, 0.122], ["Si", 0.375, 0.875, 0.122], ["Si", 0.625, 0.125, 0.122], ["Si", 0.875, 0.375, 0.122], ["Si", 0.625, 0.625, 0.122], ["Si", 0.875, 0.875, 0.122], ["Si", 0.9983, 0.9973, 0.0811], ["Si", 0.2517, 0.2517, 0.082], ["Si", 0.0006, 0.4981, 0.0832], ["Si", 0.2508, 0.7474, 0.0799], ["Si", 0.507, 0.0033, 0.0782], ["Si", 0.7494, 0.2501, 0.084], ["Si", 0.4962, 0.5045, 0.0808], ["Si", 0.7479, 0.7571, 0.0789], ["Si", 0.1321, 0.3807, 0.0424], ["Si", 0.3791, 0.1395, 0.0399], ["Si", 0.1188, 0.871, 0.04], ["Si", 0.3778, 0.6247, 0.0356], ["Si", 0.6271, 0.3771, 0.0451], ["Si", 0.8772, 0.1326, 0.0432], ["Si", 0.6445, 0.8927, 0.0317], ["Si", 0.873, 0.6193, 0.0437], ["Si", 0.9842, 0.2771, 0.0066], ["Si", 0.2632, 0.9922, 0.0067], ["Si", 0.0184, 0.7118, 0.0036], ["Si", 0.2281, 0.5122, 0.9965], ["Si", 0.5226, 0.2548, 0.9999], ["Si", 0.7456, 0.0712, 0.9912], ["Si", 0.4799, 0.7884, 0.001], ["Si", 0.7695, 0.4737, 0.0041], ["O", 0.0127, 0.817, 0.9013], ["O", 0.215, 0.3966, 0.7431], ["Nb", 0.3333, 0.5129, 0.6206], ["O", 0.1348, 0.4045, 0.8904], ["O", 0.4282, 0.2867, 0.7384], ["O", 0.8034, 0.9688, 0.7059], ["O", 0.5263, 0.703, 0.6887], ["O", 0.5577, 0.3434, 0.674], ["Si", 0.6099, 0.4794, 0.7801], ["O", 0.7571, 0.2887, 0.5399], ["O", 0.6373, 0.7553, 0.6204], ["Si", 0.3316, 0.7311, 0.8442], ["O", 0.8561, 0.2021, 0.6954], ["Si", 0.9927, 0.0235, 0.4952], ["O", 0.7113, 0.3531, 0.6131], ["Nb", 0.5767, 0.6655, 0.4899], ["Si", 0.3975, 0.837, 0.9223], ["O", 0.4247, 0.7793, 0.8783], ["Si", 0.7818, 0.0632, 0.8103], ["O", 0.055, 0.3352, 0.6891], ["O", 0.8342, 0.1774, 0.8376], ["O", 0.6412, 0.3736, 0.7477], ["O", 0.3846, 0.4141, 0.8855], ["Si", 0.005, 0.1962, 0.6937], ["O", 0.2727, 0.4019, 0.5795], ["O", 0.1911, 0.7481, 0.8589], ["Si", 0.9874, 0.4403, 0.889], ["Si", 0.2469, 0.1137, 0.4876], ["Si", 0.0352, 0.6623, 0.7453], ["O", 0.7789, 0.8216, 0.7692], ["Si", 0.9611, 0.0936, 0.8457], ["O", 0.2134, 0.0452, 0.9639], ["Si", 0.62, 0.431, 0.6406], ["Si", 0.9516, 0.8601, 0.5672], ["O", 0.0272, 0.0031, 0.4489], ["O", 0.5962, 0.5339, 0.5171], ["O", 0.0291, 0.2149, 0.9642], ["O", 0.2777, 0.2127, 0.9117], ["O", 0.5046, 0.4902, 0.6163], ["Si", 0.3696, 0.8667, 0.4676], ["Si", 0.9098, 0.5873, 0.5627], ["O", 0.1857, 0.9436, 0.7617], ["O", 0.2522, 0.4619, 0.668], ["O", 0.4778, 0.9324, 0.4421], ["O", 0.1907, 0.9841, 0.8874], ["O", 0.9593, 0.5724, 0.9109], ["O", 0.2593, 0.1649, 0.77], ["O", 0.1446, 0.4264, 0.5089], ["O", 0.7597, 0.7449, 0.6914], ["Si", 0.0118, 0.1179, 0.6072], ["O", 0.6521, 0.9911, 0.8101], ["O", 0.5077, 0.5711, 0.4433], ["O", 0.8047, 0.1144, 0.7661], ["O", 0.991, 0.7131, 0.5745], ["O", 0.8069, 0.8642, 0.5769], ["O", 0.9277, 0.7462, 0.9666], ["O", 0.9874, 0.8981, 0.5212], ["Si", 0.1562, 0.8389, 0.8954], ["O", 0.8194, 0.1074, 0.9486], ["O", 0.8426, 0.6582, 0.8438], ["O", 0.9533, 0.3153, 0.5027], ["O", 0.9491, 0.4487, 0.8418], ["Si", 0.6532, 0.8485, 0.7943], ["Si", 0.875, 0.5467, 0.8143], ["O", 0.7117, 0.7125, 0.4524], ["O", 0.4931, 0.3456, 0.9619], ["O", 0.8664, 0.8652, 0.4188], ["O", 0.0445, 0.1192, 0.6542], ["Si", 0.1382, 0.0821, 0.7706], ["O", 0.3444, 0.7563, 0.7323], ["O", 0.1224, 0.6154, 0.986], ["O", 0.9201, 0.4437, 0.5813], ["O", 0.9419, 0.563, 0.5158], ["O", 0.6181, 0.1471, 0.9851], ["Si", 0.2721, 0.0645, 0.9199], ["Si", 0.005, 0.4507, 0.492], ["O", 0.1494, 0.7104, 0.7714], ["O", 0.6627, 0.3218, 0.8996], ["O", 0.0093, 0.9746, 0.5934], ["Si", 0.1491, 0.4422, 0.7027], ["O", 0.0538, 0.1261, 0.7332], ["O", 0.5303, 0.5897, 0.7586], ["O", 0.9923, 0.1122, 0.8923], ["O", 0.551, 0.8281, 0.76], ["O", 0.3741, 0.373, 0.4214], ["O", 0.1286, 0.6287, 0.4168], ["O", 0.6263, 0.5769, 0.8835], ["Si", 0.9178, 0.7159, 0.9194], ["O", 0.9673, 0.781, 0.7256], ["O", 0.2955, 0.6596, 0.6088], ["O", 0.7582, 0.2689, 0.4572], ["O", 0.079, 0.5706, 0.7098], ["O", 0.8906, 0.2005, 0.598], ["O", 0.6986, 0.5057, 0.9619], ["O", 0.7426, 0.5092, 0.7971], ["Si", 0.6534, 0.6899, 0.6635], ["O", 0.3053, 0.9808, 0.4918], ["O", 0.3712, 0.8915, 0.9986], ["O", 0.4934, 0.7671, 0.9518], ["Si", 0.7691, 0.1076, 0.7198], ["O", 0.6219, 0.7754, 0.5368], ["O", 0.3147, 0.3559, 0.8107], ["Si", 0.2546, 0.813, 0.7668], ["O", 0.1184, 0.1969, 0.5836], ["Si", 0.9297, 0.1913, 0.9284], ["O", 0.4197, 0.7575, 0.4944], ["O", 0.2625, 0.4357, 0.955], ["Si", 0.3065, 0.3025, 0.7655], ["O", 0.6181, 0.1148, 0.4207], ["Nb", 0.191, 0.3008, 0.5456], ["Si", 0.8273, 0.8312, 0.7233], ["O", 0.8775, 0.375, 0.9926], ["Si", 0.396, 0.4493, 0.8368], ["O", 0.4039, 0.9887, 0.92], ["Si", 0.7139, 0.6865, 0.8674], ["O", 0.8894, 0.9698, 0.8288], ["O", 0.3537, 0.5897, 0.8325], ["O", 0.6911, 0.546, 0.66], ["O", 0.9838, 0.4671, 0.4454], ["O", 0.3121, 0.2125, 0.5191], ["Si", 0.8215, 0.325, 0.5826], ["O", 0.6269, 0.151, 0.7147], ["O", 0.24, 0.1815, 0.4451], ["O", 0.2656, 0.8147, 0.438], ["O", 0.9527, 0.5833, 0.7755], ["O", 0.7772, 0.7505, 0.9066], ["O", 0.8654, 0.0976, 0.5022], ["Si", 0.4882, 0.7164, 0.7353], ["Nb", 0.5899, 0.4407, 0.9216], ["O", 0.9104, 0.3291, 0.9096], ["O", 0.6376, 0.7646, 0.8338], ["Si", 0.7014, 0.757, 0.5759], ["O", 0.2522, 0.8003, 0.9313], ["O", 0.1096, 0.113, 0.5084], ["O", 0.5319, 0.4321, 0.8186], ["O", 0.3429, 0.8186, 0.8057], ["Si", 0.563, 0.286, 0.7185], ["Si", 0.2612, 0.3627, 0.9124], ["O", 0.0739, 0.109, 0.8139], ["O", 0.7716, 0.6238, 0.5733], ["Si", 0.8244, 0.2411, 0.4994]]}, "definitions": "The barrier for holes is the channel's valence edge less the insulator's, and that for electrons is the insulator's conduction edge less the channel's. By our own rule, the glass's valence edge passes over one filled level for every 20 anions, which in oxides usually puts it 0.2 to 0.7 eV under the highest, and with nitrogen can put it further. Its conduction edge passes over up to as many empty levels that are spread over fewer than ten atoms.", "run_times": ["r²SCAN and HSE06 on the channel's crystal in our DFT code (8 atoms): 26 s on 16 vCPUs (Intel Xeon).", "melt, quench and vibrations of the glass with PET-MAD, 6 runs (113 atoms): 2,603 to 3,051 s each on 4 vCPUs (AMD EPYC).", "r²SCAN relaxation of the glass in our DFT code, 6 runs (113 atoms): 96 to 999 s each on 16 vCPUs (AMD EPYC, Intel Xeon).", "levels of the glass in our DFT code, once with HSE06 and twice with dielectric-dependent PBE0, 6 runs (113 atoms): 192 to 512 s each on 16 vCPUs (AMD EPYC, Intel Xeon).", "melt and quench of the insulator on the channel with PET-MAD, 10 runs (229 atoms): 952 to 2,413 s each on 16 vCPUs (AMD EPYC).", "r²SCAN relaxation of the stack in our DFT code, 10 runs (229 atoms): 85 to 433 s each on 16 vCPUs (AMD EPYC, Intel Xeon)."]}